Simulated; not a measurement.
{"formula": "Zn3Sb4O6F6", "space_group": "I-43m", "property": "orbital make-up of the electronic states", "method": {"name": "r²SCAN, with Löwdin's projections of the states", "program": "our DFT code", "known_error": "In our tests on 61 crystals, our DFT code and VASP agreed within 0.05 eV on a centre and 1 point on a share nine times in ten, but another choice of orbitals often changes a share by 10 to 60% of itself, and typically moves a centre by 0.1 eV, or by 0.3 for an early metal's d and 0.7 for a metal's p."}, "notes": ["Our DFT code projects the states on free atoms' orbitals, made orthogonal by Löwdin's method, and our own script averages over energy, so counts and shares are approximate.", "A shell's centre is the mean energy of the middle 80% of its filled states, over all its element's atoms, and its marks are the means around their 10% and 90% points. Its count includes its share of the bonds, so a formally empty shell has one too.", "What a shell has below the lowest energy that is counted, as in the 2s bands of N, O and F, is left out, so its count can be short.", "In our tests against measurement (in arXiv:1505.05245 and arXiv:2007.11150), r²SCAN put the d states of Zn and Cd 1.6 to 3.2 eV too high.", "Energies are from the valence-band top, and states are counted down to −12 eV, or −17 for Zn 3d and Sb 5s. A shell may have gaps between its marks, so its centre is a mean and needn't be a level. Weight in a distant band can pull a mark far out, and the centre too.", "The shares of the highest filled and the lowest empty state are means over any states that are degenerate with them. Those within 0.3 eV can differ, since a flatter band nearby can outweigh that state.", "The rest of the states lies in shells that aren't named, such as most elements' outer s, or in no orbital, as between the atoms. Most metals' empty p shells aren't projected on, so their neighbours' counts and shares take in part of that weight.", "These states are calculated without spin–orbit coupling, which would split Sb 5p.", "The remaining notes are on the crystal's structure and ground state.", "The gap in r²SCAN is typically 20 to 30% too narrow, by our tests."], "values": {"filled_shells": {"Zn 3d": {"electrons_per_atom": 9.9, "centre_eV": -3.38, "lower_mark_eV": -4.9, "upper_mark_eV": -1.2}, "Sb 5s": {"electrons_per_atom": 1.5, "centre_eV": -5.46, "lower_mark_eV": -8.7, "upper_mark_eV": -0.4}, "Sb 5p": {"electrons_per_atom": 1.5, "centre_eV": -2.98, "lower_mark_eV": -5.5, "upper_mark_eV": -0.4}, "O 2p": {"electrons_per_atom": 5.1, "centre_eV": -2.92, "lower_mark_eV": -6.8, "upper_mark_eV": -0.7}, "F 2p": {"electrons_per_atom": 5.8, "centre_eV": -2.64, "lower_mark_eV": -5.0, "upper_mark_eV": -1.1}}, "shares_within_0.3_eV_of_the_valence_band_top_percent": {"O 2p": 35, "Zn 3d": 32, "F 2p": 28, "Sb 5s": 2, "Sb 5p": 2, "the rest": 2}, "shares_within_0.3_eV_of_the_conduction_band_bottom_percent": {"Sb 5p": 79, "F 2p": 2, "O 2p": 1, "the rest": 18}, "shares_of_the_highest_filled_state_percent": {"O 2p": 45, "Zn 3d": 32, "F 2p": 21, "the rest": 2}, "shares_of_the_lowest_empty_state_percent": {"Sb 5p": 80, "F 2p": 2, "the rest": 18}}, "structure": {"cell": {"a": 8.166}, "sites": [["Zn", "6b", 0, 0.5, 0.5], ["Sb", "8c", 0.1608, 0.1608, 0.1608], ["O", "12e", 0.2498, 0, 0], ["F", "12d", 0.25, 0.5, 0]], "relaxed_in": "r²SCAN", "starting_structure": "a measured one from the Crystallography Open Database"}, "ground_state": {"method": "r²SCAN", "program": "our DFT code", "energy_above_hull_meV_per_atom": 0, "magnetic_order": "none"}, "run_times": {"this_property": ["Our DFT code, r²SCAN single point with density of states (19 atoms, 5×5×5 k-mesh, 10×10×10 k-mesh for the density of states): 34 s on 16 vCPUs (AMD EPYC)."]}}